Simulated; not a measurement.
{"formula": "Ba3Mg2In", "space_group": "Cmmm", "property": "relaxed structure and formation energy", "method": {"name": "r²SCAN", "program": "dft", "known_error": "On alloys and other crystals with few anions or none in our tests, it missed measured formation enthalpies by 0.05 eV per atom and volumes by 1.5% on average. Its competing phases and elements may have used any of our builds. Put on one zero, their energies agreed within 0.13 meV per atom in nine of ten, but about one magnetic run in fifty ended in another state."}, "notes": ["A learned potential took the relaxation's first steps, and DFT finished it. No distortion of lower symmetry was looked for, except any that an order of spins or orbitals brings, so the crystal may be unstable against one.", "The hull is built from a list of measured and predicted phases of these elements, in the same method. Most of those were relaxed by a learned potential and then loosely by DFT, which in a few left the potential's cell as it was.", "The states at the Fermi level are averaged over about 0.1 eV.", "A label such as Ba1 counts that element's sites, in the structure's order.", "The formation energy is relative to bcc Ba, hcp Mg and tetragonal In.", "Our list of phases has no other structure of this formula, so none was compared."], "values": {"formation_energy_eV_per_atom": -0.217, "energy_above_hull_meV_per_atom": 61, "cohesive_energy_eV_per_atom": 2.21, "band_gap_eV": 0.0, "states_at_fermi_level_per_eV_per_atom": 0.75, "unenhanced_sommerfeld_coefficient_mJ_per_K2_per_mol_of_atoms": 1.76, "density_g_per_cm3": 3.92, "volume_Å3_per_atom": 40.65, "magnetic_order": "none", "dimensions_of_bonding": 3, "is_polar": false, "nearest_neighbours_Å": {"Ba–In": 3.66, "Ba–Mg": 3.76}, "neighbours": {"Ba1": "4 In at 3.75 Å, 4 Mg at 3.82 Å and 6 Ba (4 at 4.26 and 2 at 4.32 Å)", "Ba2": "2 In at 3.66 Å, 6 Mg (4 at 3.76 and 2 at 3.78 Å) and 4 Ba (2 at 4.26 and 2 at 4.32 Å)", "Mg": "8 Ba (4 at 3.76, 2 at 3.78 and 2 at 3.82 Å)", "In": "8 Ba (4 at 3.66 and 4 at 3.75 Å) [cube]"}, "lowest_mixture_of_other_formulas": [{"formula": "BaMg2", "space_group": "P6_3/mmc", "share_of_atoms": 0.37, "formation_energy_eV_per_atom": -0.097, "structure_is_from": "the Materials Project"}, {"formula": "Ba2MgIn", "space_group": "Cmcm", "share_of_atoms": 0.348, "formation_energy_eV_per_atom": -0.375, "structure_is_from": "Alexandria"}, {"formula": "Ba28In11", "space_group": "Imm2", "share_of_atoms": 0.283, "formation_energy_eV_per_atom": -0.395, "structure_is_by_analogy": true}], "energy_above_that_mixture_meV_per_atom": 61}, "structure": {"cell": {"a": 6.133, "b": 18.405, "c": 4.321}, "sites": [["Ba", "2a", 0, 0, 0], ["Ba", "4i", 0, 0.3395, 0], ["Mg", "4j", 0, 0.171, 0.5], ["In", "2c", 0.5, 0, 0.5]], "relaxed_in": "r²SCAN", "before_relaxation": {"source": "a calculated one from the Alexandria database", "space_group": "Cmmm", "cell": {"a": 6.125, "b": 18.332, "c": 4.333}, "sites": [["Ba", "2a", 0, 0, 0], ["Ba", "4i", 0, 0.3384, 0], ["Mg", "4j", 0, 0.1705, 0.5], ["In", "2c", 0.5, 0, 0.5]]}}, "notes_on_the_results": {"notes": ["The relaxed crystal is itself among the listed phases, one from Alexandria.", "No lower state came from starting with parallel or opposed spins."]}, "run_times": {"relaxation_and_ground_state": ["The learned potential PET-MAD, first guess at the structure, which DFT may not use (6 atoms): 14 s on 4 vCPUs (AMD EPYC).", "r²SCAN single point, 9 runs: from 5 s (6 atoms, 128 k-points, light settings) to 35 s (12 atoms, 64 k-points, spin-polarised, light settings) on 4 vCPUs (AMD EPYC), summing to 2.5 min.", "r²SCAN single point, 2 runs (12 atoms, spin-polarised, light settings): 8 s (72 k-points) and 16 s (80 k-points) on 16 vCPUs (AMD EPYC).", "r²SCAN relaxation (6 atoms, 144 k-points, 5 steps): 29 s on 4 vCPUs (AMD EPYC).", "r²SCAN relaxation (6 atoms, 384 k-points, 5 steps): 18 s on 16 vCPUs (AMD EPYC).", "r²SCAN single point with band energies (6 atoms, 224 k-points, bands at 170 k-points): 8 s on 16 vCPUs (AMD EPYC).", "Together these used 26 vCPU-minutes."]}}